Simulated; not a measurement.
{"formula": "Ba3Sc2AmO9", "space_group": "P-3m1", "property": "band gap", "method": {"name": "HSE06, without phonons or spin–orbit coupling", "program": "our DFT code", "known_error": "We have no test on such magnets, and in our tests on four magnetic dioxides of actinides HSE06 missed the measured gap by 0.3 eV on average."}, "notes": ["Whether the gap is direct is judged in the zone of the magnetic cell, which is twice as large as the crystal's primitive cell and folds its bands.", "With americium this gap may depend on the code: in our one test, of its diiodide, VASP's was 0.4 eV narrower than our DFT code's.", "HSE06 with spin–orbit coupling isn't set up here for magnets.", "Spin–orbit coupling, which is left out, splits a partly filled f shell, and may change this gap markedly.", "The remaining notes are on the crystal's structure and ground state.", "Nearly all the compounds of Am from which the hull is built are copies of like elements' compounds, so a missing competing phase is likelier than usual.", "A partly filled 5f shell has several states in r²SCAN, and a calculation can end in one that is up to 0.1 eV per atom above the lowest, with another gap and another ranking of the magnetic orders. In our tests against measurement, r²SCAN bound trivalent americium too weakly, by about 0.8 eV for each Am atom, and tetravalent by 0.4. So it can make americium divalent where it really isn't.", "r²SCAN puts the filled 5f levels of americium too high and the empty ones too low, so the real gap may be much wider than r²SCAN's, as it was by 1.5 to 2 eV in our tests of three dioxides.", "The ground state's two gaps alone don't show whether spin–orbit coupling has inverted the bands.", "r²SCAN can choose the wrong magnetic order, or give one to a crystal that really has none."], "caution": "The crystal's structure or ground state is in some doubt; see the notes after the results.", "values": {"band_gap_eV": 1.7, "gap_type": "indirect, but nearly direct", "least_direct_gap_eV": 1.71, "band_gap_with_spin_orbit_eV": null}, "structure": {"cell": {"a": 5.919, "c": 7.295}, "sites": [["Ba", "1a", 0, 0, 0], ["Ba", "2d", "1/3", "2/3", 0.3199], ["Sc", "2d", "1/3", "2/3", 0.8489], ["Am", "1b", 0, 0, 0.5], ["O", "3e", 0.5, 0, 0], ["O", "6i", 0.1642, 0.8358, 0.6629]], "relaxed_in": "r²SCAN", "starting_structure": "a guess, made by putting other elements into another crystal's structure, with its cell estimated from like compounds, by learned potentials and a fit to DFT's volumes"}, "ground_state": {"method": "r²SCAN", "program": "our DFT code", "energy_above_hull_meV_per_atom": 0, "band_gap_eV": 0.36, "band_gap_with_spin_orbit_eV": 0.51, "magnetic_order": "antiferromagnetic", "kind_of_order_is_decided_in_this_method": false}, "notes_on_the_results": {"notes": ["The remaining notes are on the crystal's structure and ground state.", "The ground state's moments on americium are the spins alone, without the orbital moments that spin–orbit coupling brings. The real moments on americium, and their order, may be quite different, or they may vanish.", "The magnetic order is undecided, since the states that were compared may fill their orbitals differently.", "In its magnetic order, a distortion shifts atoms by up to 0.05 Å, which is averaged out in the structure that is given."]}, "run_times": {"this_property": ["Our DFT code, HSE06 single point with band energies (30 atoms, 24 k-points, bands at 3 k-points, spin-polarised): 18 min on 16 vCPUs (Intel Xeon).", "Our DFT code, PBEsol+U single point, 4 runs (30 atoms, 9 k-points, spin-polarised): 24 to 32 s each on 4 vCPUs (Intel Xeon), summing to 1.9 min.", "Our DFT code, PBEsol+U search for the lowest filling of the orbitals (30 atoms, 9 k-points, spin-polarised, light settings): 5.1 min on 4 vCPUs (Intel Xeon).", "Our DFT code, HSE06 single point (30 atoms, 24 k-points, spin-polarised): 11 min on 16 vCPUs (AMD EPYC).", "Together these used 8.0 vCPU-hours."]}}